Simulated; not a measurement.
{"formula": "LaAlSi", "space_group": "I-4m2", "property": "Bader charges", "method": {"name": "r²SCAN, with Bader's analysis of the density", "program": "our DFT code", "known_error": "In our tests on over 100 crystals, our DFT code's and VASP's mean charges of an element differed by 0.01 e in the median, and by about 0.3 e at most, in perchlorates, where our DFT code's match a calculation with all the electrons."}, "notes": ["A Bader charge is not an oxidation state: in a salt it's usually smaller, and in an alloy it also counts how the atoms share the space.", "Our own script averages the atoms' charges, and gives any maximum of the density on a bond between two like atoms of a non-metal or metalloid to those atoms.", "Electrons between the atoms, as in an electride, count as an atom's unless the density has a maximum there."], "caution": "Some of these results are doubtful; see the notes after them.", "structure": {"cell": {"a": 4.335, "c": 14.707}, "sites": [["La", "2a", 0, 0, 0], ["La", "2c", 0, 0.5, 0.25], ["Al", "4e", 0, 0, 0.4142], ["Si", "4f", 0, 0.5, 0.6696]], "relaxed_in": "r²SCAN", "starting_structure": "a calculated one from the Alexandria database"}, "values": {"mean_charges_e": {"La": 1.34, "Al": null, "Si": -1.73}, "mean_basin_volumes_Å3": {"La": 23.5, "Al": 15.7, "Si": 28.2}, "electrons_outside_the_atoms_per_formula_unit": null}, "ground_state": {"method": "r²SCAN", "program": "our DFT code", "energy_above_hull_meV_per_atom": 34, "magnetic_order": "none"}, "notes_on_the_results": {"notes": ["The density has maxima away from the nuclei, whose 0.28 electrons per formula unit belong to no atom.", "Some are so faint that a small change of the density could remove them. Al has +0.67 e with them and about +0.39 without, so its charge is not settled.", "The basins leave out 2% of the cell, where the density is under 0.001 electrons per bohr³ or belongs to no atom.", "The remaining notes are on the crystal's structure and ground state.", "The crystal lies 34 meV per atom above another structure of this formula, one from the Materials Project in space group I4_1md."]}, "run_times": {"this_property": ["Our DFT code, r²SCAN single point with Bader charges (6 atoms, 800 k-points): 35 s on 4 vCPUs (Intel Xeon)."]}}